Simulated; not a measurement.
{"formula": "Zn3GaAlSe6", "space_group": "R3", "property": "point defect", "of": {"defect": "Ni on Zn's site"}, "method": {"name": "r²SCAN supercell at one k-point, searched from several starting structures in PBEsol, corrected for its size, and set against HSE06's band edges", "program": "VASP 6.6.1, with our DFT code for the band edges and the permittivity, and pydefect 0.10.1 for the correction", "known_error": "Twenty-nine levels of Ti to Cu, nearly all in tetrahedral semiconductors, were 0.2 eV from measured ones on average, but both in gaps of over 3.5 eV were 0.8 too high; formation energies were 0.5 eV off for Schottky and Frenkel pairs, nearly all in halides, and a like calculation of neutral oxygen vacancies was 0.8 eV off."}, "notes": ["Charges from +4 to −2 were calculated, in a supercell of 55 atoms whose images lie 10.2 Å apart. There, at one mean-value k-point, away from Γ, VASP relaxed 36 defect structures with PBEsol, and then, with r²SCAN, the best at each charge that the defect held. A relaxation stops, often at its first step in the second functional, once it is predicted to gain under 4 meV more in the first or 8 meV in the second, and that gain is counted. One that runs out of steps may have up to 50 meV left. The size correction (after Kumagai and Oba) uses a static permittivity of 9.0 to 9.7 by axis.", "Where Ni has a partly filled d or f shell, its levels are less sure, since r²SCAN misplaces such a shell.", "The remaining notes are on the crystal's structure and ground state.", "The gap in r²SCAN is typically 20 to 30% too narrow, by our tests."], "caution": "Some of these results are doubtful; see the notes after them.", "values": {"host_band_gap_eV": 2.58, "stable_charges": [1, 0, -1], "transition_levels": [{"charges": "+1/0", "above_valence_band_eV": 0.27, "below_conduction_band_eV": 2.31}, {"charges": "0/-1", "above_valence_band_eV": 1.83, "below_conduction_band_eV": 0.75}], "formation_energy_with_fermi_level_at_valence_band_top_eV": {"+1": 0.15, "0": 0.43, "-1": 2.25, "-2": 5.29}, "formation_energy_with_fermi_level_in_mid_gap_eV": 0.43, "growth_for_these_energies": {"favours_the_defect": "most", "chemical_potentials_from_elements_at_0_K_eV": {"Ni": -0.21, "Zn": -1.22}, "in_equilibrium_with": ["the phases into which the crystal would decompose, in its place", "solid ZnSe from the Materials Project", "solid NiSe from the Materials Project"]}, "unpaired_electrons": {"+1": 3, "0": 2, "-1": 1}, "capture_of_a_carrier": {"charge_before": -1, "captures": "hole", "zero_phonon_line_eV": 1.83, "relaxation_energy_eV": 0.23, "mean_phonon_energy_meV": 24, "huang_rhys_factor": 9.4, "classical_barrier_to_nonradiative_capture_eV": 2.81, "emission_peak_if_radiative_eV": 1.6, "emission_width_at_300_K_eV": 0.26}}, "structure": {"cell": {"a": 6.867, "c": 19.354}, "sites": [["Zn", "9b", 0.0057, 0.3154, 0], ["Ga", "3a", 0, 0, 0.1647], ["Al", "3a", 0, 0, 0.5006], ["Se", "3a", 0, 0, 0.2907], ["Se", "3a", 0, 0, 0.6261], ["Se", "3a", 0, 0, 0.9478], ["Se", "9b", 0.0005, 0.3363, 0.127]], "relaxed_in": "r²SCAN", "starting_structure": "a calculated one, made by putting other elements into a structure from the Materials Project or the Crystallography Open Database and relaxing it with the learned potential PET-OMat"}, "ground_state": {"method": "r²SCAN", "program": "our DFT code", "energy_above_hull_meV_per_atom": 22, "magnetic_order": "none"}, "notes_on_the_results": {"notes": ["Aligned by the mean electrostatic potential, HSE06's valence-band top lies 0.32 eV below r²SCAN's, and its conduction-band bottom 0.18 eV above r²SCAN's, whose gap is 2.09 eV with the supercell's settings. Unless it is said below, a deep level stays put while those edges move, so its depth changes by that edge's shift.", "At a charge of 0, with two unpaired electrons and 81% of the atoms' spin on one Ni, it has 4 Se at 2.37 to 2.44 Å, where Zn had 4 Se at 2.37 to 2.52 Å. At a charge of −1, with one unpaired electron and 91% of the atoms' spin on one Ni, it has 4 Se at 2.35 to 2.44 Å, where Zn had 4 Se at 2.37 to 2.52 Å. At a charge of +1, with three unpaired electrons and 59% of the atoms' spin on one Ni, it has 4 Se at 2.29 to 2.40 Å, where Zn had 4 Se at 2.37 to 2.52 Å.", "These energies put the crystal 22 meV per atom above its competing phases of other formulas, which is within the functional's error, so it is taken as level with them, which narrows the chemical potentials' range or fixes them.", "At a charge of −1 the defect can capture a hole from the valence-band top, which frees 1.83 eV. The atoms then move, by 2.9 amu^½ Å in mass-weighted distance, and give 0.23 eV to phonons, so the emission peaks at 1.60 eV. Of that relaxation, 0.09 eV is the correction for the cell's size, mostly for the ions' polarisation beyond it. The motion and its forces are only those within the cell. By the forces that set off that motion, the phonons' mean energy is 24 meV, and so the Huang–Rhys factor is 9.4. That makes the band 0.17 eV wide at half its height in the cold, and 0.26 eV at 300 K. The two states' parabolas cross 2.8 eV up, which is the classical barrier to capture without light. Any error in HSE06's gap passes into these energies. Stiff modes rule the phonons' mean energy, so the Huang–Rhys factor is a lower bound. This isn't the light of a transition within Ni's own d or f shells, which wasn't calculated. In our tests in GaN, this method's emission peaks were 0.15 to 0.9 eV too low.", "These numbers aren't settled, and are only for information. With the Fermi level at the valence-band top, the formation energy came out at 0.95 eV at a charge of +2.", "With the Fermi level at the valence-band top, the formation energy is 3.48 eV at a charge of +4. By these runs that charge is never stable, and in a larger cell the defect may not keep it.", "With the Fermi level less than 0.33 eV below the conduction-band bottom its energy is below zero, so it would form until it had pushed the Fermi level back.", "The level (+1/0) lies inside r²SCAN's own valence band, and would leave the gap if it moved with that edge to HSE06's. An electron that might trap itself beside it wasn't sought. Only the nearest neighbours are listed, so longer bonds may be left out. HSE06 often makes so wide a gap too narrow, by a few tenths of an eV or, in the widest, by over 2 eV, so levels may lie further from one edge or both than is given, and one just inside the true gap may be missed. The edges' error also passes into the formation energies of charged states, and of those with a shallow or localised carrier."]}, "run_times": {"this_property": ["Our DFT code, r²SCAN single point (11 atoms, 50 k-points): 6 s on 4 vCPUs (AMD EPYC).", "Our DFT code, HSE06 single point with band energies (11 atoms, 50 k-points, bands at 2 k-points): 2.1 min on 16 vCPUs (Intel Xeon).", "Our DFT code, r²SCAN single point with band energies (11 atoms, 81 k-points, bands at 4 k-points): 8 s on 4 vCPUs (AMD EPYC).", "Our DFT code, r²SCAN DFPT Γ-point phonons, permittivity and Born charges with their ground state (11 atoms, 4×4×4 k-mesh, further k-points of its own for the field's response): 84 s on 16 vCPUs (AMD EPYC).", "pydefect, finite-size charge corrections, 41 runs: 2 to 3 s each on 4 vCPUs, summing to 83 s.", "Its runs, timed or not, include those on the perfect crystal, and any on an element, but not those behind its hull of competing phases."]}}